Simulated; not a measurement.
{"series": "Ions by the loss of Br from MOBr, in the gas", "what_changes": "the central atom, M", "about": "These values are gathered from the members' own records, and the series may have further members that aren't given here. A pair of members is compared in the methods that have both. The methods disagree on it if two put it in opposite orders, each by more than any stated margin, and it's otherwise too close to tell if one is within that margin. Signs are counted likewise. A percentage is null where the mean size is within the margin. Agreement between methods doesn't show that they're right.", "quantities": [{"quantity": "the threshold at 0 K of dissociative attachment, with the electron on what is lost, in eV", "methods_and_checks": ["A threshold is the least energy that an electron has to bring for the parts at rest, with no barrier or resonance calculated, and a negative one means that the step gives out energy. Single points in PySCF, in a triple-zeta basis with diffuse functions (quadruple zeta for CCSD(T)), on ωB97X-D3(BJ) structures, with a shared spin–orbit shift and, unless the value is vertical, zero-point energy. A member may never have been made. Each ion has the lowest form that any start reached. Other isomers weren't searched for, and may lie lower. Thresholds of attachment aren't checked against measurements."], "members": [{"member": "e⁻ + ScOBr → ScO + Br⁻", "ωB97M-V": 0.93, "PBE0-D3(BJ)": 0.86, "r²SCAN-D4": 0.93, "B2GP-PLYP-D3(BJ)": 0.9, "CCSD(T)": 0.88}, {"member": "e⁻ + YOBr → YO + Br⁻", "PBE0-D3(BJ)": 0.81, "r²SCAN-D4": 0.85, "CCSD(T)": 0.77}, {"member": "e⁻ + LaOBr → LaO + Br⁻", "ωB97M-V": 1.09, "PBE0-D3(BJ)": 1.04, "r²SCAN-D4": 1.08, "B2GP-PLYP-D3(BJ)": 1.13, "CCSD(T)": 0.93}, {"member": "e⁻ + TiOBr → TiO + Br⁻", "PBE0-D3(BJ)": 0.67, "r²SCAN-D4": 0.63, "B2GP-PLYP-D3(BJ)": 0.77, "CCSD(T)": 0.75}, {"member": "e⁻ + ZrOBr → ZrO + Br⁻", "note": "The methods disagree on the spin of ZrO: the triplet is lower in PBE0-D3(BJ) and r²SCAN-D4, by up to 0.09 eV. The relaxed ZrO is taken as the singlet in every method. In ωB97M-V, ZrO is a mixture of spins (⟨S²⟩ is 0.49, against 0.00 for a pure singlet), and no energy is corrected for that.", "ωB97M-V": 0.86, "PBE0-D3(BJ)": 0.99, "r²SCAN-D4": 1.01, "B2GP-PLYP-D3(BJ)": 1.01, "CCSD(T)": 0.81}, {"member": "e⁻ + HfOBr → HfO + Br⁻", "ωB97M-V": 0.2, "PBE0-D3(BJ)": 0.51, "r²SCAN-D4": 0.8, "B2GP-PLYP-D3(BJ)": 0.41, "CCSD(T)": 0.19}, {"member": "e⁻ + VOBr → VO + Br⁻", "ωB97M-V": 0.6, "PBE0-D3(BJ)": 0.44, "r²SCAN-D4": 0.35, "CCSD(T)": 0.58}, {"member": "e⁻ + NbOBr → NbO + Br⁻", "ωB97M-V": 0.64, "PBE0-D3(BJ)": 0.55, "B2GP-PLYP-D3(BJ)": 0.69, "CCSD(T)": 0.56}, {"member": "e⁻ + TaOBr → TaO + Br⁻", "note": "The methods disagree on the spin of TaOBr: the singlet is lower in ωB97M-V, by up to 0.04 eV. The relaxed TaOBr is taken as the triplet in every method.", "ωB97M-V": 0.3, "PBE0-D3(BJ)": 0.65, "r²SCAN-D4": 0.71, "B2GP-PLYP-D3(BJ)": 0.48, "CCSD(T)": 0.26}, {"member": "e⁻ + CrOBr → CrO + Br⁻", "note": "In the reference determinant of B2GP-PLYP-D3(BJ), CrOBr is a mixture of spins (⟨S²⟩ is 4.23, against 3.75 for a pure quartet), which makes B2GP-PLYP-D3(BJ) less sure. In the reference determinant of B2GP-PLYP-D3(BJ), CrO is a mixture of spins (⟨S²⟩ is 6.56, against 6.00 for a pure quintet), which makes B2GP-PLYP-D3(BJ) less sure.", "ωB97M-V": 0.42, "PBE0-D3(BJ)": 0.39, "r²SCAN-D4": 0.47, "B2GP-PLYP-D3(BJ)": 0.58, "CCSD(T)": 0.6}, {"member": "e⁻ + MoOBr → MoO + Br⁻", "ωB97M-V": 0.8, "PBE0-D3(BJ)": 0.8, "r²SCAN-D4": 0.79, "B2GP-PLYP-D3(BJ)": 0.97, "CCSD(T)": 0.86}, {"member": "e⁻ + WOBr → WO + Br⁻", "note": "The methods disagree on the spin of WO: the singlet is lower in r²SCAN-D4, by up to 0.03 eV. The relaxed WO is taken as the triplet in every method.", "ωB97M-V": 0.47, "PBE0-D3(BJ)": 0.83, "r²SCAN-D4": 1.03, "B2GP-PLYP-D3(BJ)": 0.64, "CCSD(T)": 0.46}, {"member": "e⁻ + MnOBr → MnO + Br⁻", "note": "In ωB97M-V, MnOBr is a mixture of spins (⟨S²⟩ is 6.79, against 6.00 for a pure quintet), and no energy is corrected for that.", "ωB97M-V": -0.03, "PBE0-D3(BJ)": -0.12, "r²SCAN-D4": -0.38, "B2GP-PLYP-D3(BJ)": 0.16, "CCSD(T)": -0.15}, {"member": "e⁻ + ReOBr → ReO + Br⁻", "note": "The methods disagree on the spin of ReO: the doublet is lower in r²SCAN-D4, by up to 0.04 eV. The relaxed ReO is taken as the quartet in every method. The methods disagree on the spin of ReO: the sextet is lower in PBE0-D3(BJ) and r²SCAN-D4, by up to 0.15 eV. The relaxed ReO is taken as the quartet in every method. Its own record has more doubts."}, {"member": "e⁻ + FeOBr → FeO + Br⁻", "note": "The double hybrid lies 0.70 eV outside the other functionals' range for this value. Either side may be wrong, as where one determinant describes a species badly.", "ωB97M-V": 0.07, "PBE0-D3(BJ)": 0.17, "r²SCAN-D4": 0.15, "B2GP-PLYP-D3(BJ)": 0.88, "CCSD(T)": 0.34}, {"member": "e⁻ + RuOBr → RuO + Br⁻", "note": "The methods disagree on the spin of RuOBr: the doublet is lower in ωB97M-V, by up to 0.02 eV. The relaxed RuOBr is taken as the quartet in every method.", "ωB97M-V": -0.18, "PBE0-D3(BJ)": -0.16, "r²SCAN-D4": -0.11, "B2GP-PLYP-D3(BJ)": -0.13, "CCSD(T)": -0.17}, {"member": "e⁻ + CoOBr → CoO + Br⁻", "note": "In the reference determinant of B2GP-PLYP-D3(BJ), CoO is a mixture of spins (⟨S²⟩ is 4.24, against 3.75 for a pure quartet), which makes B2GP-PLYP-D3(BJ) less sure.", "ωB97M-V": 0.07, "PBE0-D3(BJ)": 0.31, "r²SCAN-D4": 0.37, "B2GP-PLYP-D3(BJ)": 0.92, "CCSD(T)": 0.18}, {"member": "e⁻ + RhOBr → RhO + Br⁻", "PBE0-D3(BJ)": -0.45, "r²SCAN-D4": -0.3, "B2GP-PLYP-D3(BJ)": -0.4, "CCSD(T)": -0.44}, {"member": "e⁻ + IrOBr → IrO + Br⁻", "note": "The methods disagree on the spin of IrO: the doublet is lower in r²SCAN-D4, by up to 0.04 eV. The relaxed IrO is taken as the quartet in every method. ωB97M-V is 0.36 eV from CCSD(T) for this value, so the main value is unsure. Its own record has more doubts.", "ωB97M-V": 0.08, "PBE0-D3(BJ)": 0.16, "r²SCAN-D4": 0.44, "B2GP-PLYP-D3(BJ)": 0.46, "CCSD(T)": 0.44}, {"member": "e⁻ + NiOBr → NiO + Br⁻", "note": "In the reference determinant of B2GP-PLYP-D3(BJ), NiO is a mixture of spins (⟨S²⟩ is 2.47, against 2.00 for a pure triplet), which makes B2GP-PLYP-D3(BJ) less sure.", "ωB97M-V": -0.3, "PBE0-D3(BJ)": -0.14, "r²SCAN-D4": -0.11, "B2GP-PLYP-D3(BJ)": -0.02, "CCSD(T)": -0.5}, {"member": "e⁻ + PdOBr → PdO + Br⁻", "ωB97M-V": -0.97, "PBE0-D3(BJ)": -0.62, "r²SCAN-D4": -0.28, "B2GP-PLYP-D3(BJ)": -0.65, "CCSD(T)": -0.64}, {"member": "e⁻ + PtOBr → PtO + Br⁻", "note": "The methods disagree on the spin of PtOBr: the quartet is lower in ωB97M-V, by up to 0.02 eV. The relaxed PtOBr is taken as the doublet in every method. In ωB97M-V, PtOBr is a mixture of spins (⟨S²⟩ is 0.93, against 0.75 for a pure doublet), and no energy is corrected for that.", "ωB97M-V": -0.48, "PBE0-D3(BJ)": -0.37, "r²SCAN-D4": -0.29, "B2GP-PLYP-D3(BJ)": -0.63, "CCSD(T)": -0.47}, {"member": "e⁻ + BOBr → BO + Br⁻", "ωB97M-V": 1.19, "PBE0-D3(BJ)": 1.15, "r²SCAN-D4": 1.01, "B2GP-PLYP-D3(BJ)": 1.11, "CCSD(T)": 1.05}, {"member": "e⁻ + AlOBr → AlO + Br⁻", "ωB97M-V": 0.4, "PBE0-D3(BJ)": 0.37, "r²SCAN-D4": 0.38, "B2GP-PLYP-D3(BJ)": 0.63, "CCSD(T)": 0.47}, {"member": "e⁻ + GaOBr → GaO + Br⁻", "ωB97M-V": -0.24, "PBE0-D3(BJ)": -0.15, "r²SCAN-D4": -0.14, "B2GP-PLYP-D3(BJ)": 0.15, "CCSD(T)": -0.07}, {"member": "e⁻ + InOBr → InO + Br⁻", "ωB97M-V": -0.69, "PBE0-D3(BJ)": -0.58, "r²SCAN-D4": -0.44, "B2GP-PLYP-D3(BJ)": -0.37, "CCSD(T)": -0.44}, {"member": "e⁻ + COBr → CO + Br⁻", "ωB97M-V": -3.38, "PBE0-D3(BJ)": -3.05, "r²SCAN-D4": -2.99, "B2GP-PLYP-D3(BJ)": -3.32, "CCSD(T)": -3.43}, {"member": "e⁻ + SiOBr → SiO + Br⁻", "ωB97M-V": -2.19, "PBE0-D3(BJ)": -1.8, "r²SCAN-D4": -1.7, "B2GP-PLYP-D3(BJ)": -2.03, "CCSD(T)": -2.15}, {"member": "e⁻ + GeOBr → GeO + Br⁻", "ωB97M-V": -2.45, "PBE0-D3(BJ)": -2.14, "r²SCAN-D4": -2.1, "B2GP-PLYP-D3(BJ)": -2.59, "CCSD(T)": -2.53}, {"member": "e⁻ + SnOBr → SnO + Br⁻", "ωB97M-V": -1.83, "PBE0-D3(BJ)": -1.66, "r²SCAN-D4": -1.73, "B2GP-PLYP-D3(BJ)": -2.1, "CCSD(T)": -2.13}, {"member": "e⁻ + BrNO → NO + Br⁻", "ωB97M-V": -2.25, "PBE0-D3(BJ)": -2.02, "r²SCAN-D4": -1.81, "B2GP-PLYP-D3(BJ)": -2.18, "CCSD(T)": -2.17}, {"member": "e⁻ + POBr → PO + Br⁻", "ωB97M-V": -0.18, "PBE0-D3(BJ)": -0.1, "r²SCAN-D4": -0.1, "B2GP-PLYP-D3(BJ)": -0.22, "CCSD(T)": -0.25}, {"member": "e⁻ + AsOBr → AsO + Br⁻", "ωB97M-V": -0.47, "PBE0-D3(BJ)": -0.33, "r²SCAN-D4": -0.31, "B2GP-PLYP-D3(BJ)": -0.42, "CCSD(T)": -0.48}, {"member": "e⁻ + SbOBr → SbO + Br⁻", "ωB97M-V": -0.47, "PBE0-D3(BJ)": -0.34, "r²SCAN-D4": -0.35, "B2GP-PLYP-D3(BJ)": -0.41, "CCSD(T)": -0.45}, {"member": "e⁻ + SOBr → SO + Br⁻", "ωB97M-V": -1.5, "PBE0-D3(BJ)": -1.35, "r²SCAN-D4": -1.36, "B2GP-PLYP-D3(BJ)": -1.54, "CCSD(T)": -1.54}, {"member": "e⁻ + SeOBr → SeO + Br⁻", "ωB97M-V": -1.53, "PBE0-D3(BJ)": -1.35, "r²SCAN-D4": -1.37, "B2GP-PLYP-D3(BJ)": -1.55, "CCSD(T)": -1.52}, {"member": "e⁻ + TeOBr → TeO + Br⁻", "ωB97M-V": -1.27, "PBE0-D3(BJ)": -1.13, "r²SCAN-D4": -1.16, "B2GP-PLYP-D3(BJ)": -1.31, "CCSD(T)": -1.26}]}, {"quantity": "the threshold at 0 K of dissociative ionisation, in eV", "methods_and_checks": ["A threshold is the least energy that an electron has to bring for the parts at rest, with no barrier or resonance calculated, and a negative one means that the step gives out energy. Single points in PySCF, in a triple-zeta basis with diffuse functions (quadruple zeta for CCSD(T)), on ωB97X-D3(BJ) structures, with a shared spin–orbit shift and, unless the value is vertical, zero-point energy. A member may never have been made. Each ion has the lowest form that any start reached. Other isomers weren't searched for, and may lie lower. The check that follows covers only the members that are marked as within it. On 16 measured thresholds of dissociative ionisation (of halomethanes, three hydrides and three carbonyls), ωB97M-V is off by a mean of 0.25 eV (2.1%), which passes the limit of 3% that was set beforehand, as do its trends."], "members": [{"member": "e⁻ + YOBr → YO⁺ + Br + 2 e⁻", "ωB97M-V": 10.11, "PBE0-D3(BJ)": 10.2, "r²SCAN-D4": 10.24, "B2GP-PLYP-D3(BJ)": 10.25, "CCSD(T)": 10.15}, {"member": "e⁻ + LaOBr → LaO⁺ + Br + 2 e⁻", "ωB97M-V": 9.44, "PBE0-D3(BJ)": 9.58, "r²SCAN-D4": 9.63, "B2GP-PLYP-D3(BJ)": 9.66, "CCSD(T)": 9.43}, {"member": "e⁻ + TiOBr → TiO⁺ + Br + 2 e⁻", "ωB97M-V": 10.79, "PBE0-D3(BJ)": 10.89, "r²SCAN-D4": 10.98, "B2GP-PLYP-D3(BJ)": 10.81, "CCSD(T)": 10.87}, {"member": "e⁻ + ZrOBr → ZrO⁺ + Br + 2 e⁻", "ωB97M-V": 10.76, "PBE0-D3(BJ)": 10.96, "r²SCAN-D4": 11.11, "B2GP-PLYP-D3(BJ)": 11.0, "CCSD(T)": 10.96}, {"member": "e⁻ + HfOBr → HfO⁺ + Br + 2 e⁻", "ωB97M-V": 11.41, "PBE0-D3(BJ)": 11.5, "r²SCAN-D4": 11.72, "B2GP-PLYP-D3(BJ)": 11.42, "CCSD(T)": 11.31}, {"member": "e⁻ + VOBr → VO⁺ + Br + 2 e⁻", "ωB97M-V": 11.04, "PBE0-D3(BJ)": 11.16, "r²SCAN-D4": 11.28, "B2GP-PLYP-D3(BJ)": 11.07, "CCSD(T)": 11.11}, {"member": "e⁻ + NbOBr → NbO⁺ + Br + 2 e⁻", "ωB97M-V": 10.85, "PBE0-D3(BJ)": 11.08, "r²SCAN-D4": 11.39, "B2GP-PLYP-D3(BJ)": 11.04, "CCSD(T)": 11.0}, {"member": "e⁻ + TaOBr → TaO⁺ + Br + 2 e⁻", "note": "The methods disagree on the spin of TaOBr: the singlet is lower in ωB97M-V, by up to 0.04 eV. The relaxed TaOBr is taken as the triplet in every method.", "ωB97M-V": 11.61, "PBE0-D3(BJ)": 11.7, "r²SCAN-D4": 11.81, "B2GP-PLYP-D3(BJ)": 11.61, "CCSD(T)": 11.51}, {"member": "e⁻ + CrOBr → CrO⁺ + Br + 2 e⁻", "note": "In the reference determinant of B2GP-PLYP-D3(BJ), CrOBr is a mixture of spins (⟨S²⟩ is 4.23, against 3.75 for a pure quartet), which makes B2GP-PLYP-D3(BJ) less sure. In the reference determinant of CCSD(T), CrO⁺ is a mixture of spins (⟨S²⟩ is 4.21, against 3.75 for a pure quartet), which makes CCSD(T) and B2GP-PLYP-D3(BJ) less sure.", "ωB97M-V": 11.66, "PBE0-D3(BJ)": 11.88, "r²SCAN-D4": 12.22, "B2GP-PLYP-D3(BJ)": 12.04, "CCSD(T)": 11.98}, {"member": "e⁻ + MoOBr → MoO⁺ + Br + 2 e⁻", "note": "The methods disagree on the spin of MoO⁺: the doublet is lower in ωB97M-V, by up to 0.10 eV. The relaxed MoO⁺ is taken as the quartet in every method.", "ωB97M-V": 11.57, "PBE0-D3(BJ)": 11.69, "r²SCAN-D4": 11.79, "B2GP-PLYP-D3(BJ)": 11.6, "CCSD(T)": 11.54}, {"member": "e⁻ + WOBr → WO⁺ + Br + 2 e⁻", "ωB97M-V": 11.78, "PBE0-D3(BJ)": 11.84, "r²SCAN-D4": 11.94, "B2GP-PLYP-D3(BJ)": 11.76, "CCSD(T)": 11.68}, {"member": "e⁻ + MnOBr → MnO⁺ + Br + 2 e⁻", "note": "In ωB97M-V, MnOBr is a mixture of spins (⟨S²⟩ is 6.79, against 6.00 for a pure quintet), and no energy is corrected for that. In ωB97M-V, MnO⁺ is a mixture of spins (⟨S²⟩ is 6.81, against 6.00 for a pure quintet), and no energy is corrected for that.", "ωB97M-V": 11.69, "PBE0-D3(BJ)": 11.77, "r²SCAN-D4": 11.91, "B2GP-PLYP-D3(BJ)": 11.72, "CCSD(T)": 11.77}, {"member": "e⁻ + ReOBr → ReO⁺ + Br + 2 e⁻", "note": "The methods disagree on the spin of ReO⁺: the triplet is lower in B2GP-PLYP-D3(BJ), by up to 0.37 eV. The relaxed ReO⁺ is taken as the quintet in every method. The methods disagree on the spin of ReO⁺: the singlet is lower in B2GP-PLYP-D3(BJ), by up to 0.14 eV. The relaxed ReO⁺ is taken as the quintet in every method.", "ωB97M-V": 12.62, "PBE0-D3(BJ)": 12.54, "r²SCAN-D4": 12.69, "B2GP-PLYP-D3(BJ)": 12.99, "CCSD(T)": 12.49}, {"member": "e⁻ + FeOBr → FeO⁺ + Br + 2 e⁻", "ωB97M-V": 11.96, "PBE0-D3(BJ)": 12.06, "r²SCAN-D4": 12.18, "B2GP-PLYP-D3(BJ)": 12.0, "CCSD(T)": 12.07}, {"member": "e⁻ + RuOBr → RuO⁺ + Br + 2 e⁻", "note": "The methods disagree on the spin of RuOBr: the doublet is lower in ωB97M-V, by up to 0.02 eV. The relaxed RuOBr is taken as the quartet in every method. The methods disagree on the spin of RuO⁺: the quartet is lower in PBE0-D3(BJ) and r²SCAN-D4, by up to 0.39 eV. The relaxed RuO⁺ is taken as the doublet in every method. Its own record has more doubts.", "ωB97M-V": 11.38, "PBE0-D3(BJ)": 11.91, "r²SCAN-D4": 12.36, "B2GP-PLYP-D3(BJ)": 11.54, "CCSD(T)": 11.62}, {"member": "e⁻ + CoOBr → CoO⁺ + Br + 2 e⁻", "ωB97M-V": 12.0, "PBE0-D3(BJ)": 12.16, "r²SCAN-D4": 12.35, "B2GP-PLYP-D3(BJ)": 12.23, "CCSD(T)": 12.13}, {"member": "e⁻ + RhOBr → RhO⁺ + Br + 2 e⁻", "ωB97M-V": 11.24, "PBE0-D3(BJ)": 11.55, "r²SCAN-D4": 11.86, "B2GP-PLYP-D3(BJ)": 11.52, "CCSD(T)": 11.47}, {"member": "e⁻ + IrOBr → IrO⁺ + Br + 2 e⁻", "note": "CCSD(T) is unsure, since its triples move it by 0.65 eV for this value. In the reference determinant of CCSD(T), IrOBr is a mixture of spins (⟨S²⟩ is 0.41, against 0.00 for a pure singlet), which makes CCSD(T) less sure.", "ωB97M-V": 12.67, "PBE0-D3(BJ)": 12.7, "r²SCAN-D4": 12.91, "B2GP-PLYP-D3(BJ)": 13.16, "CCSD(T)": 12.97}, {"member": "e⁻ + NiOBr → NiO⁺ + Br + 2 e⁻", "ωB97M-V": 12.01, "PBE0-D3(BJ)": 12.2, "r²SCAN-D4": 12.5, "B2GP-PLYP-D3(BJ)": 11.58, "CCSD(T)": 11.95}, {"member": "e⁻ + PdOBr → PdO⁺ + Br + 2 e⁻", "ωB97M-V": 11.16, "PBE0-D3(BJ)": 11.49, "r²SCAN-D4": 11.8, "B2GP-PLYP-D3(BJ)": 11.58, "CCSD(T)": 11.42}, {"member": "e⁻ + PtOBr → PtO⁺ + Br + 2 e⁻", "note": "The methods disagree on the spin of PtOBr: the quartet is lower in ωB97M-V, by up to 0.02 eV. The relaxed PtOBr is taken as the doublet in every method. In ωB97M-V, PtOBr is a mixture of spins (⟨S²⟩ is 0.93, against 0.75 for a pure doublet), and no energy is corrected for that.", "ωB97M-V": 12.38, "PBE0-D3(BJ)": 12.68, "r²SCAN-D4": 13.1, "B2GP-PLYP-D3(BJ)": 12.73, "CCSD(T)": 12.72}, {"member": "e⁻ + BOBr → BO⁺ + Br + 2 e⁻", "ωB97M-V": 17.39, "PBE0-D3(BJ)": 17.64, "r²SCAN-D4": 17.62, "B2GP-PLYP-D3(BJ)": 17.39, "CCSD(T)": 17.33}, {"member": "e⁻ + GaOBr → GaO⁺ + Br + 2 e⁻", "note": "ωB97M-V is 0.43 eV from CCSD(T) for this value, so the main value is unsure.", "ωB97M-V": 12.8, "PBE0-D3(BJ)": 12.9, "r²SCAN-D4": 13.15, "B2GP-PLYP-D3(BJ)": 13.22, "CCSD(T)": 13.23}, {"member": "e⁻ + InOBr → InO⁺ (as loosely held pieces) + Br + 2 e⁻", "note": "InO⁺ has 1 stretched or broken In–O bond (2.92 Å). Without the long bond, its pieces are In (Hirshfeld charge +0.88) and O (Hirshfeld charge +0.12). So this value isn't comparable with an intact ion's. CCSD(T) is unsure, since its triples move it by 0.61 eV for this value.", "ωB97M-V": 11.45, "PBE0-D3(BJ)": 11.56, "r²SCAN-D4": 12.01, "B2GP-PLYP-D3(BJ)": 11.67, "CCSD(T)": 11.67}, {"member": "e⁻ + COBr → CO⁺ + Br + 2 e⁻", "ωB97M-V": 14.06, "PBE0-D3(BJ)": 14.19, "r²SCAN-D4": 14.17, "B2GP-PLYP-D3(BJ)": 13.94, "CCSD(T)": 13.83}, {"member": "e⁻ + SiOBr → SiO⁺ + Br + 2 e⁻", "ωB97M-V": 12.54, "PBE0-D3(BJ)": 12.87, "r²SCAN-D4": 12.95, "B2GP-PLYP-D3(BJ)": 12.83, "CCSD(T)": 12.66}, {"member": "e⁻ + GeOBr → GeO⁺ + Br + 2 e⁻", "ωB97M-V": 11.48, "PBE0-D3(BJ)": 11.82, "r²SCAN-D4": 12.1, "B2GP-PLYP-D3(BJ)": 11.64, "CCSD(T)": 11.79}, {"member": "e⁻ + SnOBr → SnO⁺ + Br + 2 e⁻", "ωB97M-V": 10.83, "PBE0-D3(BJ)": 11.02, "r²SCAN-D4": 11.19, "B2GP-PLYP-D3(BJ)": 10.92, "CCSD(T)": 10.92}, {"member": "e⁻ + BrNO → NO⁺ + Br + 2 e⁻", "ωB97M-V": 10.33, "PBE0-D3(BJ)": 10.81, "r²SCAN-D4": 11.11, "B2GP-PLYP-D3(BJ)": 10.39, "CCSD(T)": 10.3}, {"member": "e⁻ + POBr → PO⁺ + Br + 2 e⁻", "ωB97M-V": 11.35, "PBE0-D3(BJ)": 11.76, "r²SCAN-D4": 11.84, "B2GP-PLYP-D3(BJ)": 11.39, "CCSD(T)": 11.36}, {"member": "e⁻ + AsOBr → AsO⁺ + Br + 2 e⁻", "ωB97M-V": 11.09, "PBE0-D3(BJ)": 11.43, "r²SCAN-D4": 11.52, "B2GP-PLYP-D3(BJ)": 11.08, "CCSD(T)": 11.05}, {"member": "e⁻ + SbOBr → SbO⁺ + Br + 2 e⁻", "ωB97M-V": 10.89, "PBE0-D3(BJ)": 11.11, "r²SCAN-D4": 11.19, "B2GP-PLYP-D3(BJ)": 10.8, "CCSD(T)": 10.79}, {"member": "e⁻ + SOBr → SO⁺ + Br + 2 e⁻", "ωB97M-V": 12.03, "PBE0-D3(BJ)": 12.44, "r²SCAN-D4": 12.54, "B2GP-PLYP-D3(BJ)": 12.01, "CCSD(T)": 11.97}, {"member": "e⁻ + SeOBr → SeO⁺ + Br + 2 e⁻", "ωB97M-V": 11.69, "PBE0-D3(BJ)": 12.05, "r²SCAN-D4": 12.14, "B2GP-PLYP-D3(BJ)": 11.57, "CCSD(T)": 11.6}, {"member": "e⁻ + TeOBr → TeO⁺ + Br + 2 e⁻", "ωB97M-V": 11.3, "PBE0-D3(BJ)": 11.57, "r²SCAN-D4": 11.62, "B2GP-PLYP-D3(BJ)": 11.07, "CCSD(T)": 11.15}], "agreement": {"margin": 0.05, "all methods": {"on_each_member's_sign": {"agree": 35, "disagree": 0}, "on_each_pair's_order": {"agree": 491, "disagree": 58, "too_close_to_tell": 46}}, "PBE0-D3(BJ) against ωB97M-V": {"on_each_member's_sign": {"agree": 35, "disagree": 0}, "on_each_pair's_order": {"agree": 543, "disagree": 17, "too_close_to_tell": 35}, "mean_difference": 0.21, "mean_absolute_difference_as_percent_of_the_mean_size": 1.8, "mean_absolute_difference_in_changes_between_members_as_percent_of_their_mean_size": 12.7}, "r²SCAN-D4 against ωB97M-V": {"on_each_member's_sign": {"agree": 35, "disagree": 0}, "on_each_pair's_order": {"agree": 526, "disagree": 31, "too_close_to_tell": 38}, "mean_difference": 0.387, "mean_absolute_difference_as_percent_of_the_mean_size": 3.3, "mean_absolute_difference_in_changes_between_members_as_percent_of_their_mean_size": 19.3}, "B2GP-PLYP-D3(BJ) against ωB97M-V": {"on_each_member's_sign": {"agree": 35, "disagree": 0}, "on_each_pair's_order": {"agree": 525, "disagree": 20, "too_close_to_tell": 50}, "mean_difference": 0.111, "mean_absolute_difference_as_percent_of_the_mean_size": 1.5, "mean_absolute_difference_in_changes_between_members_as_percent_of_their_mean_size": 18.3}, "CCSD(T) against ωB97M-V": {"on_each_member's_sign": {"agree": 35, "disagree": 0}, "on_each_pair's_order": {"agree": 537, "disagree": 24, "too_close_to_tell": 34}, "mean_difference": 0.0697, "mean_absolute_difference_as_percent_of_the_mean_size": 1.2, "mean_absolute_difference_in_changes_between_members_as_percent_of_their_mean_size": 15.6}}}, {"quantity": "the threshold at 0 K of dissociative attachment, with the electron on what remains, in eV", "methods_and_checks": ["A threshold is the least energy that an electron has to bring for the parts at rest, with no barrier or resonance calculated, and a negative one means that the step gives out energy. Single points in PySCF, in a triple-zeta basis with diffuse functions (quadruple zeta for CCSD(T)), on ωB97X-D3(BJ) structures, with a shared spin–orbit shift and, unless the value is vertical, zero-point energy. A member may never have been made. Each ion has the lowest form that any start reached. Other isomers weren't searched for, and may lie lower. Thresholds of attachment aren't checked against measurements."], "members": [{"member": "e⁻ + YOBr → YO⁻ + Br", "ωB97M-V": 2.8, "PBE0-D3(BJ)": 2.89, "r²SCAN-D4": 3.09, "B2GP-PLYP-D3(BJ)": 2.87, "CCSD(T)": 2.65}, {"member": "e⁻ + LaOBr → LaO⁻ + Br", "ωB97M-V": 3.35, "PBE0-D3(BJ)": 3.41, "r²SCAN-D4": 3.61, "B2GP-PLYP-D3(BJ)": 3.42, "CCSD(T)": 3.17}, {"member": "e⁻ + TiOBr → TiO⁻ + Br", "ωB97M-V": 2.79, "PBE0-D3(BJ)": 2.89, "r²SCAN-D4": 3.03, "B2GP-PLYP-D3(BJ)": 2.9, "CCSD(T)": 2.7}, {"member": "e⁻ + ZrOBr → ZrO⁻ + Br", "ωB97M-V": 2.97, "PBE0-D3(BJ)": 3.12, "r²SCAN-D4": 3.26, "B2GP-PLYP-D3(BJ)": 3.16, "CCSD(T)": 2.87}, {"member": "e⁻ + HfOBr → HfO⁻ + Br", "note": "The spin–orbit shift, which is only rough for a transition metal's ions, is 0.31 eV for this value.", "ωB97M-V": 2.9, "PBE0-D3(BJ)": 3.07, "r²SCAN-D4": 3.14, "B2GP-PLYP-D3(BJ)": 3.19, "CCSD(T)": 2.86}, {"member": "e⁻ + VOBr → VO⁻ + Br", "note": "In the reference determinant of CCSD(T), VO⁻ is a mixture of spins (⟨S²⟩ is 2.18, against 2.00 for a pure triplet), which makes CCSD(T) and B2GP-PLYP-D3(BJ) less sure.", "ωB97M-V": 2.69, "PBE0-D3(BJ)": 2.77, "r²SCAN-D4": 2.83, "B2GP-PLYP-D3(BJ)": 2.89, "CCSD(T)": 2.63}, {"member": "e⁻ + NbOBr → NbO⁻ + Br", "note": "In the reference determinant of B2GP-PLYP-D3(BJ), NbO⁻ is a mixture of spins (⟨S²⟩ is 2.24, against 2.00 for a pure triplet), which makes B2GP-PLYP-D3(BJ) less sure.", "ωB97M-V": 2.72, "PBE0-D3(BJ)": 2.88, "r²SCAN-D4": 3.05, "B2GP-PLYP-D3(BJ)": 2.9, "CCSD(T)": 2.56}, {"member": "e⁻ + TaOBr → TaO⁻ + Br", "note": "The methods disagree on the spin of TaOBr: the singlet is lower in ωB97M-V, by up to 0.04 eV. The relaxed TaOBr is taken as the triplet in every method. Its own record has more doubts.", "ωB97M-V": 2.74, "PBE0-D3(BJ)": 2.95, "r²SCAN-D4": 3.16, "B2GP-PLYP-D3(BJ)": 3.05, "CCSD(T)": 2.66}, {"member": "e⁻ + CrOBr → CrO⁻ + Br", "note": "The methods disagree on the spin of CrO⁻: the quartet is lower in ωB97M-V, by up to 0.02 eV. The relaxed CrO⁻ is taken as the sextet in every method. In the reference determinant of B2GP-PLYP-D3(BJ), CrOBr is a mixture of spins (⟨S²⟩ is 4.23, against 3.75 for a pure quartet), which makes B2GP-PLYP-D3(BJ) less sure.", "ωB97M-V": 2.48, "PBE0-D3(BJ)": 2.49, "r²SCAN-D4": 2.54, "B2GP-PLYP-D3(BJ)": 2.34, "CCSD(T)": 2.71}, {"member": "e⁻ + MoOBr → MoO⁻ + Br", "note": "The methods disagree on the spin of MoO⁻: the sextet is lower in PBE0-D3(BJ) and r²SCAN-D4, by up to 0.23 eV. The relaxed MoO⁻ is taken as the quartet in every method.", "ωB97M-V": 2.85, "PBE0-D3(BJ)": 3.14, "r²SCAN-D4": 3.24, "B2GP-PLYP-D3(BJ)": 3.15, "CCSD(T)": 2.89}, {"member": "e⁻ + WOBr → WO⁻ + Br", "ωB97M-V": 2.72, "PBE0-D3(BJ)": 3.04, "r²SCAN-D4": 3.19, "B2GP-PLYP-D3(BJ)": 3.04, "CCSD(T)": 2.79}, {"member": "e⁻ + MnOBr → MnO⁻ + Br", "note": "In ωB97M-V, MnOBr is a mixture of spins (⟨S²⟩ is 6.79, against 6.00 for a pure quintet), and no energy is corrected for that. In the reference determinant of CCSD(T), MnO⁻ is a mixture of spins (⟨S²⟩ is 6.64, against 6.00 for a pure quintet), which makes CCSD(T) and B2GP-PLYP-D3(BJ) less sure.", "ωB97M-V": 1.72, "PBE0-D3(BJ)": 1.97, "r²SCAN-D4": 1.87, "B2GP-PLYP-D3(BJ)": 1.83, "CCSD(T)": 1.74}, {"member": "e⁻ + ReOBr → ReO⁻ + Br", "ωB97M-V": 2.39, "PBE0-D3(BJ)": 2.63, "r²SCAN-D4": 2.85, "B2GP-PLYP-D3(BJ)": 2.75, "CCSD(T)": 2.46}, {"member": "e⁻ + FeOBr → FeO⁻ + Br", "note": "ωB97M-V is 0.38 eV from CCSD(T) for this value, so the main value is unsure. In ωB97M-V, FeO⁻ is a mixture of spins (⟨S²⟩ is 4.30, against 3.75 for a pure quartet), and no energy is corrected for that.", "ωB97M-V": 1.72, "PBE0-D3(BJ)": 2.05, "r²SCAN-D4": 2.1, "B2GP-PLYP-D3(BJ)": 2.22, "CCSD(T)": 2.1}, {"member": "e⁻ + RuOBr → RuO⁻ + Br", "note": "The methods disagree on the spin of RuOBr: the doublet is lower in ωB97M-V, by up to 0.02 eV. The relaxed RuOBr is taken as the quartet in every method. In the reference determinant of B2GP-PLYP-D3(BJ), RuO⁻ is a mixture of spins (⟨S²⟩ is 4.10, against 3.75 for a pure quartet), which makes B2GP-PLYP-D3(BJ) less sure.", "ωB97M-V": 1.74, "PBE0-D3(BJ)": 1.92, "r²SCAN-D4": 1.95, "B2GP-PLYP-D3(BJ)": 1.93, "CCSD(T)": 1.64}, {"member": "e⁻ + CoOBr → CoO⁻ + Br", "note": "The triplet of CoO⁻ lies too close to its quintet to be sure of its spin.", "ωB97M-V": 1.79, "PBE0-D3(BJ)": 2.0, "r²SCAN-D4": 2.12, "B2GP-PLYP-D3(BJ)": 2.21, "CCSD(T)": 1.88}, {"member": "e⁻ + RhOBr → RhO⁻ + Br", "note": "In the reference determinant of CCSD(T), RhO⁻ is a mixture of spins (⟨S²⟩ is 2.23, against 2.00 for a pure triplet), which makes CCSD(T) less sure.", "ωB97M-V": 1.44, "PBE0-D3(BJ)": 1.5, "r²SCAN-D4": 1.49, "B2GP-PLYP-D3(BJ)": 1.39, "CCSD(T)": 1.26}, {"member": "e⁻ + IrOBr → IrO⁻ + Br", "note": "In the reference determinant of CCSD(T), IrOBr is a mixture of spins (⟨S²⟩ is 0.41, against 0.00 for a pure singlet), which makes CCSD(T) less sure.", "ωB97M-V": 1.42, "PBE0-D3(BJ)": 1.46, "r²SCAN-D4": 1.55, "B2GP-PLYP-D3(BJ)": 1.68, "CCSD(T)": 1.51}, {"member": "e⁻ + NiOBr → NiO⁻ + Br", "note": "The doublet of NiO⁻ lies too close to its quartet to be sure of its spin.", "ωB97M-V": 1.56, "PBE0-D3(BJ)": 1.66, "r²SCAN-D4": 1.74, "B2GP-PLYP-D3(BJ)": 1.24, "CCSD(T)": 1.34}, {"member": "e⁻ + PdOBr → PdO⁻ + Br", "note": "In the reference determinant of B2GP-PLYP-D3(BJ), PdO⁻ is a mixture of spins (⟨S²⟩ is 1.48, against 0.75 for a pure doublet), which makes B2GP-PLYP-D3(BJ) less sure.", "ωB97M-V": 0.86, "PBE0-D3(BJ)": 1.09, "r²SCAN-D4": 1.23, "B2GP-PLYP-D3(BJ)": 1.25, "CCSD(T)": 0.79}, {"member": "e⁻ + PtOBr → PtO⁻ + Br", "note": "The methods disagree on the spin of PtOBr: the quartet is lower in ωB97M-V, by up to 0.02 eV. The relaxed PtOBr is taken as the doublet in every method. In ωB97M-V, PtOBr is a mixture of spins (⟨S²⟩ is 0.93, against 0.75 for a pure doublet), and no energy is corrected for that.", "ωB97M-V": 0.64, "PBE0-D3(BJ)": 0.82, "r²SCAN-D4": 0.96, "B2GP-PLYP-D3(BJ)": 0.56}, {"member": "e⁻ + BOBr → BO⁻ + Br", "ωB97M-V": 1.76, "PBE0-D3(BJ)": 2.0, "r²SCAN-D4": 2.03, "B2GP-PLYP-D3(BJ)": 1.9, "CCSD(T)": 1.78}, {"member": "e⁻ + GaOBr → GaO⁻ + Br", "ωB97M-V": 0.48, "PBE0-D3(BJ)": 0.72, "r²SCAN-D4": 0.75, "B2GP-PLYP-D3(BJ)": 0.64, "CCSD(T)": 0.55}, {"member": "e⁻ + InOBr → InO⁻ + Br", "ωB97M-V": 0.44, "PBE0-D3(BJ)": 0.63, "r²SCAN-D4": 0.64, "B2GP-PLYP-D3(BJ)": 0.46, "CCSD(T)": 0.41}, {"member": "e⁻ + SiOBr → SiO⁻ + Br", "ωB97M-V": 1.04, "PBE0-D3(BJ)": 1.21, "r²SCAN-D4": 1.32, "B2GP-PLYP-D3(BJ)": 1.16, "CCSD(T)": 1.03}, {"member": "e⁻ + GeOBr → GeO⁻ + Br", "ωB97M-V": 0.57, "PBE0-D3(BJ)": 0.77, "r²SCAN-D4": 0.83, "B2GP-PLYP-D3(BJ)": 0.47, "CCSD(T)": 0.54}, {"member": "e⁻ + SnOBr → SnO⁻ + Br", "ωB97M-V": 0.75, "PBE0-D3(BJ)": 0.87, "r²SCAN-D4": 0.83, "B2GP-PLYP-D3(BJ)": 0.57, "CCSD(T)": 0.52}, {"member": "e⁻ + BrNO → NO⁻ + Br", "ωB97M-V": 0.87, "PBE0-D3(BJ)": 1.04, "r²SCAN-D4": 1.22, "B2GP-PLYP-D3(BJ)": 1.0, "CCSD(T)": 1.09}, {"member": "e⁻ + POBr → PO⁻ + Br", "ωB97M-V": 2.01, "PBE0-D3(BJ)": 1.92, "r²SCAN-D4": 1.92, "B2GP-PLYP-D3(BJ)": 1.95, "CCSD(T)": 1.95}, {"member": "e⁻ + AsOBr → AsO⁻ + Br", "ωB97M-V": 1.48, "PBE0-D3(BJ)": 1.52, "r²SCAN-D4": 1.54, "B2GP-PLYP-D3(BJ)": 1.58, "CCSD(T)": 1.54}, {"member": "e⁻ + SbOBr → SbO⁻ + Br", "ωB97M-V": 1.23, "PBE0-D3(BJ)": 1.31, "r²SCAN-D4": 1.33, "B2GP-PLYP-D3(BJ)": 1.41, "CCSD(T)": 1.35}, {"member": "e⁻ + SOBr → SO⁻ + Br", "PBE0-D3(BJ)": 0.86, "r²SCAN-D4": 0.98, "B2GP-PLYP-D3(BJ)": 0.68, "CCSD(T)": 0.63}, {"member": "e⁻ + SeOBr → SeO⁻ + Br", "ωB97M-V": 0.26, "PBE0-D3(BJ)": 0.51, "r²SCAN-D4": 0.63, "B2GP-PLYP-D3(BJ)": 0.37, "CCSD(T)": 0.32}, {"member": "e⁻ + TeOBr → TeO⁻ + Br", "ωB97M-V": 0.22, "PBE0-D3(BJ)": 0.45, "r²SCAN-D4": 0.55, "B2GP-PLYP-D3(BJ)": 0.4, "CCSD(T)": 0.31}]}]}